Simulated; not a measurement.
{"material": "amorphous SiO₂/largely crystalline HfO₂ with an oxide layer of 75% Rb and 25% Ta", "family": "dipole layers between amorphous silica and largely crystalline hafnia", "design": {"dopant": "Ta", "codopant": "Rb", "share": 75}, "added_cations_1e14_per_cm2": {"Rb": 5.44, "Ta": 1.81}, "method": "Learned potentials made this structure. NEP89 quenched the two films, and PET-MAD relaxed them, and then, with every mass set to 25 u, melted the middle of the stack at 5000 K, held it at 3200 K for 4.5 ps, cooled it to 1400 K in 9 ps and then to 100 K, and relaxed it. r²SCAN at 500 eV (PAW, Γ point, dipole correction) then relaxed it for up to 12 steps, towards 0.12 eV/Å. Atoms tagged 0 stayed where the potentials put them, and those tagged 2 moved as one body. The undoped stacks' and crystalline oxides' values were calculated beforehand in the DFT code, with the same PAW files. A threshold shift is the vacuum step of a blank, which is the same stack with a layer of HfO₂, less this stack's.", "check_against_measurements": "This method missed its check: for six elements, differences between mean shifts were 0.32 V off, where 0.25 was allowed and predicting no change gives 0.44. That supports a large change's direction, and not its size. The other quantities are unchecked. No measured shift was compared for Rb.", "limits": "There is no silicon channel, gate metal or fixed charge, and the layer was put at the interface by hand. The potentials have no explicit long-range electrostatics. PET-MAD's energies favour large dipoles more than r²SCAN's do, so it probably exaggerates differences between layers. The slab's free faces can set its gap. The melt's height is fixed by an assumed volume for each oxide, which the added thickness mostly repeats.", "note": "This is one small glass. Its step scatters from glass to glass by 0.6 to 1.2 V, depending on the layer, so only the mean of many is a prediction. A state's shares are as the DFT code divides it among the atoms, and another division would give other shares.", "zero_of_the_shifts": "The blank only adds HfO₂ to HfO₂, which should shift nothing, yet its vacuum step lies 0.26 ± 0.05 V from that of the stack with no layer, for an unknown cause. So the zero of these shifts is unsure by about that much, and those from the blank were mostly more negative than the measured ones.", "threshold_shift_of_all_cells_V": {"mean": -1.514, "standard_error": 0.102, "cells": 122, "mean_from_the_stack_with_no_layer": -1.242}, "r2SCAN": {"vacuum_step_hafnia_less_silica_eV": -0.16, "slab_gap_eV": 4.023, "highest_filled_state_shares": {"Si": 0.05, "O": 0.94, "Hf": 0.0, "Rb": 0.01, "Ta": 0.0}, "lowest_empty_state_shares": {"Si": 0.26, "O": 0.67, "Hf": 0.0, "Rb": 0.06, "Ta": 0.01}, "threshold_shift_V": -1.259, "largest_force_left_eV_per_angstrom": 0.43, "dopants": {"Rb": {"effective_coordination_number": 5.38, "oxygen_bond_angstrom": 2.909, "share_of_its_oxygens_on_Si": 0.65, "share_of_its_oxygens_on_Hf": 0.39}, "Ta": {"effective_coordination_number": 3.82, "oxygen_bond_angstrom": 1.849, "share_of_its_oxygens_on_Si": 0.38, "share_of_its_oxygens_on_Hf": 0.25}}, "Si_O_Si_bridges": 42, "oxygens_on_one_Si": 12, "O_O_bonds": 0}, "structure_from_the_learned_potentials": {"cell_angstrom": [10.5, 10.5, 30.0], "elements": "Si O O Si Si Si Si O O Si Si O Si O O O O O O Si O O Si O O O O Si O Si O Si O O O O O O Si O O O Si O Si O Si Si O Si O Si Si O O Si O O O O O O O Si O Si O O O O O O O O O Hf Hf Hf O O O Hf O Hf O Hf O Hf Hf Hf O O O Hf O O Hf Hf O O Hf Hf O O O Hf O O Hf O O Hf O O O O O Hf Hf O O Hf O O Hf O O Hf Hf O O O O O O O O O O O Hf O O O O O Rb Rb Ta Rb O O O O Ta Rb O Rb Rb O", "tags": "0001100000110101011101100110010111110111010011111000110111100100101010101212122222122221221121121121212111221112112121221122122221112112112111221111111111111111", "positions_angstrom": [[0.76, 0.581, 6.147], [4.452, 4.374, 8.313], [8.65, 3.185, 7.036], [3.765, 3.041, 17.522], [9.467, 3.874, 10.791], [4.683, 7.5, 6.846], [5.706, 1.906, 6.239], [0.191, 9.733, 6.854], [2.17, 0.05, 5.494], [8.631, 1.666, 6.447], [6.27, 7.467, 10.912], [4.697, 7.785, 10.68], [9.533, 9.768, 7.996], [6.306, 1.552, 14.657], [4.379, 6.017, 6.234], [9.853, 2.332, 11.173], [1.183, 1.844, 7.072], [1.661, 1.062, 10.155], [0.025, 4.824, 11.576], [5.584, 2.061, 13.356], [5.341, 3.475, 5.975], [5.782, 10.318, 9.691], [6.481, 4.65, 11.708], [3.704, 10.429, 7.75], [3.813, 7.754, 8.202], [5.796, 0.957, 12.106], [0.694, 8.267, 17.048], [9.352, 4.511, 7.64], [2.787, 3.875, 6.336], [10.302, 6.923, 17.099], [4.206, 8.718, 5.856], [2.849, 2.616, 14.783], [10.406, 9.74, 9.328], [6.611, 6.283, 12.002], [7.394, 10.349, 18.797], [8.157, 0.426, 10.998], [7.197, 1.58, 5.697], [6.792, 8.867, 11.575], [3.905, 4.69, 9.869], [7.931, 4.168, 11.202], [8.646, 0.603, 7.689], [5.359, 4.745, 10.558], [1.56, 3.396, 7.284], [2.054, 3.38, 8.829], [3.372, 7.645, 9.763], [4.828, 1.852, 17.644], [1.102, 10.039, 10.349], [2.595, 2.366, 9.992], [2.248, 8.819, 10.208], [7.62, 7.162, 7.995], [9.89, 1.242, 5.454], [4.726, 0.668, 8.78], [6.613, 10.456, 11.123], [1.838, 3.703, 14.091], [8.622, 8.436, 7.992], [9.46, 0.888, 11.922], [7.076, 7.042, 9.541], [3.999, 1.632, 9.793], [3.556, 3.563, 16.017], [9.582, 4.357, 9.236], [0.354, 4.46, 7.005], [0.244, 10.238, 11.725], [4.675, 0.869, 5.52], [4.265, 4.461, 6.689], [9.244, 0.872, 13.472], [3.661, 10.243, 6.124], [2.992, 6.062, 9.938], [8.454, 5.859, 7.411], [0.555, 5.497, 17.043], [5.608, 1.663, 7.856], [6.059, 3.603, 12.869], [6.298, 7.531, 7.108], [4.922, 1.699, 20.761], [6.597, 1.589, 24.544], [7.617, 8.606, 20.672], [5.159, 1.588, 23.018], [6.169, 1.416, 19.153], [10.414, 5.083, 23.014], [6.271, 10.337, 22.731], [9.042, 5.082, 24.482], [3.745, 6.843, 22.539], [10.409, 1.587, 23.015], [2.333, 2.917, 18.403], [5.156, 8.589, 23.024], [3.743, 10.341, 22.536], [7.744, 10.336, 24.116], [9.003, 3.328, 22.531], [3.464, 6.825, 20.427], [7.747, 6.835, 24.116], [7.748, 3.332, 24.114], [6.493, 7.183, 14.75], [6.291, 5.343, 17.006], [3.786, 8.593, 24.496], [0.812, 5.108, 19.092], [10.205, 3.28, 18.963], [8.997, 6.838, 22.532], [3.486, 10.31, 20.433], [8.77, 10.333, 20.393], [1.345, 8.588, 24.543], [2.36, 1.637, 20.675], [2.494, 6.838, 24.121], [8.678, 3.311, 20.392], [6.28, 3.336, 22.723], [10.172, 1.557, 20.883], [10.136, 10.418, 18.875], [3.528, 3.369, 20.447], [1.031, 3.335, 22.723], [6.603, 5.084, 24.544], [0.916, 1.522, 19.252], [6.17, 8.512, 17.134], [4.387, 4.11, 18.622], [2.496, 3.335, 24.117], [4.843, 6.891, 18.999], [10.164, 8.569, 20.786], [1.023, 6.837, 22.73], [4.865, 8.556, 20.933], [1.021, 10.338, 22.73], [8.708, 6.86, 20.432], [2.492, 10.339, 24.12], [9.038, 8.588, 24.486], [8.932, 7.127, 16.268], [6.128, 8.586, 19.226], [3.787, 1.588, 24.492], [3.752, 3.334, 22.535], [6.15, 5.178, 19.09], [6.272, 6.838, 22.733], [1.35, 5.085, 24.543], [10.408, 8.588, 23.016], [5.163, 5.085, 23.019], [10.135, 5.189, 20.788], [4.883, 5.031, 20.888], [2.13, 10.362, 18.834], [8.994, 10.338, 22.529], [2.293, 4.912, 20.501], [7.626, 5.092, 20.588], [6.598, 8.587, 24.546], [4.877, 10.205, 19.025], [7.115, 3.273, 18.896], [1.345, 1.591, 24.545], [7.662, 1.556, 20.667], [0.969, 8.685, 19.121], [9.57, 4.994, 14.244], [3.791, 5.086, 24.488], [9.037, 1.582, 24.489], [3.103, 3.63, 10.894], [3.966, 2.213, 13.646], [8.168, 10.449, 15.741], [7.966, 3.446, 15.623], [0.634, 5.012, 13.401], [0.992, 9.763, 14.414], [2.216, 1.362, 15.485], [9.972, 6.865, 18.776], [2.014, 6.836, 18.968], [7.383, 6.875, 18.822], [6.994, 6.988, 16.432], [4.446, 10.283, 15.863], [1.279, 6.672, 13.714], [3.173, 6.329, 15.949], [8.805, 7.552, 13.195], [2.379, 8.612, 20.65]]}, "structure_after_r2SCAN": {"cell_angstrom": [10.5, 10.5, 30.0], "elements": "Si O O Si Si Si Si O O Si Si O Si O O O O O O Si O O Si O O O O Si O Si O Si O O O O O O Si O O O Si O Si O Si Si O Si O Si Si O O Si O O O O O O O Si O Si O O O O O O O O O Hf Hf Hf O O O Hf O Hf O Hf O Hf Hf Hf O O O Hf O O Hf Hf O O Hf Hf O O O Hf O O Hf O O Hf O O O O O Hf Hf O O Hf O O Hf O O Hf Hf O O O O O O O O O O O Hf O O O O O Rb Rb Ta Rb O O O O Ta Rb O Rb Rb O", "tags": "0001100000110101011101100110010111110111010011111000110111100100101010101212122222122221221121121121212111221112112121221122122221112112112111221111111111111111", "positions_angstrom": [[0.76, 0.581, 6.147], [4.452, 4.374, 8.313], [8.65, 3.185, 7.036], [4.89, 3.734, 17.194], [9.483, 3.84, 10.762], [4.683, 7.5, 6.846], [5.706, 1.906, 6.239], [0.191, 9.733, 6.854], [2.17, 0.05, 5.494], [8.631, 1.666, 6.447], [6.265, 7.435, 10.917], [4.687, 7.751, 10.69], [9.533, 9.768, 7.996], [6.631, 1.541, 14.477], [4.379, 6.017, 6.234], [9.832, 2.255, 10.793], [1.183, 1.844, 7.072], [1.706, 1.041, 10.163], [0.072, 4.645, 11.636], [5.655, 1.988, 13.353], [5.341, 3.475, 5.975], [5.798, 10.324, 9.688], [6.471, 4.606, 11.68], [3.704, 10.429, 7.75], [3.813, 7.754, 8.202], [5.688, 0.896, 12.084], [2.021, 8.823, 16.56], [9.352, 4.511, 7.64], [2.787, 3.875, 6.336], [11.585, 7.503, 16.634], [4.206, 8.718, 5.856], [3.29, 2.951, 15.022], [10.408, 9.744, 9.329], [6.531, 6.236, 12.016], [8.623, 10.938, 18.377], [8.142, 0.416, 11.176], [7.197, 1.58, 5.697], [6.788, 8.835, 11.551], [3.904, 4.677, 9.859], [7.958, 4.151, 11.253], [8.646, 0.603, 7.689], [5.377, 4.695, 10.508], [1.56, 3.396, 7.284], [2.054, 3.38, 8.829], [3.368, 7.624, 9.76], [5.892, 2.512, 17.366], [1.114, 10.036, 10.345], [2.602, 2.366, 9.983], [2.242, 8.798, 10.197], [7.62, 7.162, 7.995], [9.89, 1.242, 5.454], [4.726, 0.668, 8.78], [6.598, 10.425, 11.151], [2.252, 3.809, 14.138], [8.622, 8.436, 7.992], [9.542, 1.011, 11.843], [7.088, 7.013, 9.55], [4.016, 1.659, 9.778], [4.442, 3.998, 15.655], [9.582, 4.357, 9.236], [0.354, 4.46, 7.005], [0.241, 10.26, 11.708], [4.675, 0.869, 5.52], [4.265, 4.461, 6.689], [9.629, 1.455, 13.337], [3.661, 10.243, 6.124], [2.985, 6.042, 9.919], [8.454, 5.859, 7.411], [1.835, 6.075, 16.554], [5.608, 1.663, 7.856], [5.965, 3.563, 12.812], [6.298, 7.531, 7.108], [6.157, 2.265, 20.354], [7.87, 2.158, 24.078], [8.904, 9.156, 20.201], [6.432, 2.157, 22.552], [7.399, 1.992, 18.784], [11.688, 5.653, 22.548], [7.544, 10.906, 22.265], [10.315, 5.651, 24.016], [5.018, 7.413, 22.073], [11.682, 2.157, 22.549], [3.478, 3.781, 18.09], [6.43, 9.158, 22.558], [5.016, 10.91, 22.07], [9.017, 10.906, 23.65], [10.276, 3.897, 22.065], [4.723, 7.395, 19.982], [9.02, 7.405, 23.65], [9.021, 3.902, 23.648], [7.688, 7.619, 14.329], [7.51, 5.855, 16.574], [5.059, 9.162, 24.03], [2.123, 5.627, 18.622], [11.396, 3.857, 18.458], [10.27, 7.407, 22.066], [4.715, 10.906, 19.971], [10.054, 10.909, 19.921], [2.618, 9.158, 24.077], [3.602, 2.226, 20.053], [3.767, 7.407, 23.655], [9.954, 3.861, 19.917], [7.553, 3.905, 22.257], [11.439, 2.108, 20.338], [11.372, 10.926, 18.364], [4.741, 3.981, 20.027], [2.304, 3.905, 22.257], [7.876, 5.653, 24.078], [2.15, 2.077, 18.554], [7.384, 8.973, 16.694], [5.572, 4.846, 18.157], [3.769, 3.905, 23.651], [6.129, 7.464, 18.59], [11.437, 9.128, 20.337], [2.296, 7.407, 22.264], [6.138, 9.142, 20.48], [2.294, 10.908, 22.264], [9.997, 7.412, 19.959], [3.765, 10.908, 23.654], [10.311, 9.157, 24.021], [10.2, 7.772, 15.836], [7.396, 9.14, 18.796], [5.06, 2.158, 24.026], [5.026, 3.904, 22.069], [7.417, 5.748, 18.663], [7.545, 7.408, 22.267], [2.624, 5.654, 24.077], [11.681, 9.158, 22.55], [6.436, 5.654, 22.554], [11.416, 5.741, 20.304], [6.169, 5.577, 20.437], [3.389, 10.869, 18.361], [10.267, 10.908, 22.063], [3.55, 5.534, 20.154], [8.907, 5.649, 20.133], [7.871, 9.156, 24.08], [6.127, 10.772, 18.577], [8.319, 3.818, 18.446], [2.618, 2.16, 24.079], [8.901, 2.122, 20.238], [2.229, 9.216, 18.687], [10.12, 5.333, 14.344], [5.064, 5.656, 24.022], [10.31, 2.152, 24.023], [3.087, 3.628, 10.901], [4.088, 2.013, 13.915], [8.823, 10.908, 15.561], [8.156, 3.697, 15.052], [1.016, 5.036, 13.311], [1.57, 10.602, 14.369], [2.606, 2.101, 16.183], [11.254, 7.462, 18.298], [3.284, 7.379, 18.53], [8.664, 7.415, 18.346], [8.266, 7.467, 15.998], [4.956, 10.473, 16.109], [1.81, 6.63, 13.132], [4.305, 6.618, 14.704], [9.483, 7.586, 12.4], [3.64, 9.181, 20.203]]}, "run_times": ["melt and quench of 2 cells with the learned potential PET-MAD, 64 runs (160 atoms): 2,483 to 6,581 s each on 4 vCPUs (AMD EPYC, Intel Xeon).", "r²SCAN relaxation, 122 runs (160 atoms): 119 to 1,539 s each on 16 vCPUs (AMD EPYC, Intel Xeon).", "HSE06 single point, 3 runs (160 atoms): 380 to 467 s each on 16 vCPUs (AMD EPYC)."]}